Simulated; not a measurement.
{"formula": "BaMg2As2", "space_group": "P-3m1", "property": "surface energy and band edges", "of": {"face": "(1 0 -1 0)", "termination": "half a plane of Ba, with MgAs at 1.29 Å beneath it as cut"}, "method": {"name": "r²SCAN+rVV10 on a slab, with HSE06 for the band edges that are marked so", "program": "dft", "known_error": "In our tests on ten faces, ionisation energies were on average 0.4 eV off in HSE06 and 0.8 in r²SCAN, and up to 1.1 and 1.7 too low (MgO), and seven faces' affinities 0.3 and 0.4 eV off on average, and up to 0.9 and 1.2; the surface energy is untested."}, "notes": ["The cut leaves half of one plane on each side, and a face that ends in a whole plane can have very different values.", "The cut breaks 8.7 Ba–As (3.34 Å) and 5.8 Mg–As (2.70 Å) bonds per nm², for the two new faces together.", "The slab is bare and stoichiometric. A learned potential (PET-OMat) chose its cut and starting positions, from which r²SCAN+rVV10 relaxed it, with its middle held. A reconstruction may have been missed.", "The remaining notes are on the crystal's structure and ground state.", "The gap in r²SCAN+rVV10 is typically 20 to 30% too narrow, by our tests."], "values": {"surface_energy_J_per_m2": 0.9, "ionisation_energy_eV": 3.02, "electron_affinity_eV": 1.62, "ionisation_energy_hse06_eV": 3.14, "electron_affinity_hse06_eV": 1.47, "gap_at_face_eV": 1.4, "tensile_surface_stress_averaged_over_directions_N_per_m": -0.2, "outer_atoms_move_out_from_slab_middle_A": {"Ba": -0.09}}, "structure": {"cell": {"a": 4.47, "c": 7.724}, "sites": [["Ba", "1a", 0, 0, 0], ["Mg", "2d", "1/3", "2/3", 0.3772], ["As", "2d", "1/3", "2/3", 0.7265]], "relaxed_in": "r²SCAN+rVV10", "starting_structure": "a calculated one from the Materials Project", "slab": {"atoms": 60, "thickness_A": 23.2, "surface_cell": {"a": 7.72, "b": 8.94, "gamma": 90.0}}}, "ground_state": {"method": "r²SCAN+rVV10", "program": "dft", "energy_above_hull_meV_per_atom": 0, "magnetic_order": "none"}, "run_times": {"this_property": ["The learned potential PET-OMat, first guess at the structure, which DFT may not use (5 atoms): 8 s on 4 vCPUs (Intel Xeon).", "The learned potential PET-OMat, screening and relaxations of candidate slabs, 3 runs (at most 128 atoms): from 19 s (1 face) to 3.0 min (12 faces) on 16 vCPUs (AMD EPYC), summing to 3.8 min.", "r²SCAN+rVV10 relaxation in a fixed cell, 7 runs (cell with vacuum): from 9 s (15 atoms, 16 k-points, 2 steps) to 38 s (60 atoms, 6 k-points, 4 steps) on 16 vCPUs (AMD EPYC), summing to 2.5 min.", "r²SCAN+rVV10 relaxation in a fixed cell (10 atoms, 16 k-points, cell with vacuum, 4 steps): 12 s on 4 vCPUs (AMD EPYC).", "r²SCAN+rVV10 single point, 7 runs (cell with vacuum): from 13 s (20 atoms, 15 k-points) to 34 s (40 atoms, 9 k-points) on 16 vCPUs, summing to 2.4 min.", "r²SCAN+rVV10 single point, 9 runs: from 5 s (5 atoms, 100 k-points) to 21 s (20 atoms, 12 k-points, cell with vacuum) on 4 vCPUs (AMD EPYC), summing to 1.8 min.", "r²SCAN+rVV10 single point with band energies, 4 runs (cell with vacuum): from 9 s (15 atoms, 25 k-points, bands at 16 k-points) to 61 s (60 atoms, 9 k-points, bands at 16 k-points) on 16 vCPUs (AMD EPYC), summing to 2.6 min.", "r²SCAN+rVV10 single point with band energies, 2 runs (5 atoms, bands at 1 k-point): 5 s (75 k-points) and 6 s (144 k-points) on 4 vCPUs (AMD EPYC).", "HSE06 single point with band energies (5 atoms, 144 k-points, bands at 1 k-point): 18 s on 16 vCPUs (AMD EPYC).", "HSE06 single point, 4 runs (cell with vacuum): from 28 s (10 atoms, 9 k-points) to 31 min (40 atoms, 4 k-points) on 16 vCPUs (AMD EPYC), summing to 42 min.", "Together these used 15 vCPU-hours.", "These runs were for 4 cuts of its faces together."]}}